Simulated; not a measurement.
{"formula": "Ag2Al2Te3Se", "space_group": "C2", "property": "refractive index and optical absorption", "method": {"name": "r²SCAN+rVV10 by independent particles, moved to HSE06's gap, without excitons, local fields, phonons or spin–orbit coupling", "program": "dft", "known_error": "In our tests on 54 crystals with direct gaps over 1.2 eV, it missed the refractive index measured below the gap by 3% on average, while Abbe numbers were about a quarter too high, and absorption near the edge was often only half the measured."}, "notes": ["If p, d or f levels of Te form a band edge, spin–orbit coupling mixes them, which can shrink the spread between polarisations.", "The onsets share the error of HSE06's gap. In our tests on 80 compounds of Cu or Ag, HSE06 missed the measured gap by 0.35 eV on average, and was usually too narrow.", "The remaining notes are on the crystal's structure and ground state.", "r²SCAN+rVV10 puts Cu's and Ag's filled d levels too high, so such a compound's gap is typically 0.6 to 1.1 eV too narrow, and can close.", "With spin–orbit coupling a gap in r²SCAN+rVV10 is usually too narrow, so it needn't be nearer the real one than the gap without."], "caution": "Some of these results are doubtful; see the notes after them.", "structure": {"cell": {"a": 13.18, "b": 6.29, "c": 6.219, "beta": 117.15}, "sites": [["Ag", "4c", 0.1189, 0, 0.8584], ["Al", "4c", 0.1204, 0.478, 0.3821], ["Te", "2a", 0, 0.711, 0], ["Te", "4c", 0.2501, 0.7352, 0.7304], ["Se", "2b", 0, 0.2704, 0.5]], "relaxed_in": "r²SCAN+rVV10", "starting_structure": "a calculated one from the Open Quantum Materials Database"}, "values": {"refractive_index_at_long_wavelengths": 2.66, "electronic_permittivity": 7.09, "refractive_index_at_589_nm": 2.97, "refractive_index_at_589_nm_by_polarisation": {"at 31° from c": 2.95, "along b": 2.95, "at 58° from a": 3.0}, "birefringence_at_long_wavelengths": 0.042, "birefringence_at_589_nm": 0.052, "abbe_number": null, "onset_of_direct_absorption_at_1_per_μm_eV": 2.27, "onset_above_band_gap_eV": 0.2, "onset_of_direct_absorption_at_10_per_μm_eV": 3.14, "direct_absorption_at_589_nm_per_μm": 0.34, "efficiency_of_an_ideal_solar_cell_0.5_μm_thick_by_direct_absorption_percent": 16.8}, "ground_state": {"method": "r²SCAN+rVV10", "program": "dft", "energy_above_hull_meV_per_atom": 16, "magnetic_order": "none"}, "notes_on_the_results": {"notes": ["Every transition is moved up by 0.44 eV, which makes the least direct gap 2.07 eV, as in HSE06. That is also its band gap.", "The transition across r²SCAN+rVV10's least direct gap, at Γ, is allowed: its Kane energy 2|p|²/m is 2.9 eV, as a mean over polarisations.", "Some polarisation reaches 1 per μm at 2.11 eV, and at 2.36 eV all of them do, a spread of 0.26 eV.", "Up to 9 eV, the mean ε₂, smoothed, has a peak of 11 at 4.6 eV.", "Light of 589 nm lies above the direct gap, so the index there is the real part of a complex one, which we haven't tested and which can change fast with the wavelength. The mean index rises by 0.2483 from 656 to 486 nm, for an Abbe number of 7.9, which doesn't count, since the crystal absorbs at or near those wavelengths.", "Sunlight (AM1.5G) offers 13.1 mA/cm² above the band gap of 2.07 eV, of which a film 500 nm thick on a mirror, with no reflection at its front, absorbs 10.3. With only the radiative loss of a perfect absorber with that gap, a film's efficiency would be 16.8%.", "Spin–orbit coupling, which is left out, narrows the least direct gap by 0.16 eV, and may move the onsets by as much. The absorption at 589 nm could then be much stronger."]}, "run_times": {"this_property": ["HSE06 single point with band energies (8 atoms, 50 k-points, bands at 3 k-points): 77 s on 16 vCPUs (AMD EPYC).", "r²SCAN+rVV10 single point with independent-particle optics, 2 runs (8 atoms, 75 k-points): 30 s (1 k-point for the optics, 16 empty bands) and 4.5 min (42 empty bands) on 4 vCPUs (AMD EPYC).", "Together these used 41 vCPU-minutes."]}}